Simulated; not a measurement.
{"formula": "Bi2CdHfO6", "space_group": "R3", "property": "refractive index and optical absorption", "method": {"name": "r²SCAN by independent particles, moved to HSE06's gap, without excitons, local fields, phonons or spin–orbit coupling", "program": "dft", "known_error": "In our tests on 54 crystals with direct gaps over 1.2 eV, it missed the refractive index measured below the gap by 3% on average, while Abbe numbers were about a quarter too high, and absorption near the edge was often only half the measured."}, "notes": ["The onsets share the error of HSE06's gap. In our tests on 56 compounds of Tl, Pb or Bi, HSE06 without spin–orbit coupling missed the measured gap by 0.5 eV on average, and was usually too wide.", "Coordinates of k are in the reciprocal axes of the conventional cell.", "The remaining notes are on the crystal's structure and ground state.", "With spin–orbit coupling a gap in r²SCAN is usually too narrow, so it needn't be nearer the real one than the gap without."], "caution": "Some of these results are doubtful; see the notes after them.", "values": {"refractive_index_at_long_wavelengths": 2.26, "electronic_permittivity": 5.1, "refractive_index_at_589_nm": 2.34, "refractive_index_at_589_nm_by_polarisation": {"across c": 2.37, "along c": 2.29}, "birefringence_at_long_wavelengths": 0.063, "birefringence_at_589_nm": 0.077, "abbe_number": 21, "onset_of_direct_absorption_at_1_per_μm_eV": 4.32, "onset_above_band_gap_eV": 0.18, "onset_of_direct_absorption_at_10_per_μm_eV": 4.34, "direct_absorption_at_589_nm_per_μm": 0, "efficiency_of_an_ideal_solar_cell_0.5_μm_thick_by_direct_absorption_percent": 0.0}, "structure": {"cell": {"a": 5.886, "c": 14.72}, "sites": [["Bi", "3a", 0, 0, 0], ["Bi", "3a", 0, 0, 0.4991], ["Cd", "3a", 0, 0, 0.2213], ["Hf", "3a", 0, 0, 0.7117], ["O", "9b", 0.0844, 0.3459, 0.7703], ["O", "9b", 0.0867, 0.6987, 0.2749]], "relaxed_in": "r²SCAN", "starting_structure": "a calculated one from the Alexandria database"}, "ground_state": {"method": "r²SCAN", "program": "dft", "energy_above_hull_meV_per_atom": 44, "magnetic_order": "none"}, "notes_on_the_results": {"notes": ["Every transition is moved up by 0.72 eV, which makes the least direct gap 4.32 eV, as in HSE06. The band gap in HSE06 is 4.14 eV, and without phonons nothing is absorbed between the two.", "The transition across r²SCAN's least direct gap, at the zone-boundary point k = (0, 0.5, 1), is allowed: its Kane energy 2|p|²/m is 1.08 eV, as a mean over polarisations (1.4 across c and 0.42 along c).", "Up to 11 eV, the mean ε₂, smoothed by 0.1 eV, has a peak of 8.1 at 6.7 eV.", "Spin–orbit coupling, which is left out, narrows the least direct gap by 0.55 eV, and may move the onsets by as much.", "The remaining notes are on the crystal's structure and ground state.", "Without spin–orbit coupling, a wide gap in r²SCAN of an oxide of Bi is typically within about 10% of the measured edge of absorption."]}, "run_times": {"this_property": ["HSE06 single point with band energies (10 atoms, 50 k-points, bands at 5 k-points): 34 s on 16 vCPUs (Intel Xeon).", "r²SCAN single point with independent-particle optics (10 atoms, 5×5×5 k-mesh, 93 bands, k·p interpolation between the k-points): 22 s on 4 vCPUs (AMD EPYC).", "r²SCAN single point with independent-particle optics (10 atoms, 5×5×5 k-mesh, 1 k-point for the optics, 24 empty bands): 11 s on 4 vCPUs (AMD EPYC).", "Together these used 11 vCPU-minutes."]}}